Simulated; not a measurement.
{"formula": "C6H6N2OS2", "space_group": "P2_1", "property": "spin–orbit splittings at the band edges", "method": {"name": "r²SCAN with spin–orbit coupling", "program": "dft", "known_error": "In our tests on 11 semiconductors with no atom heavier than tellurium, r²SCAN's split-off energies were typically 5% under the measured ones (in Carrier and Wei, arXiv:cond-mat/0403409), while its gaps are usually too narrow, and its spin splittings have had only one test against measurement (Sakano et al., arXiv:1205.3005)."}, "notes": ["The bands, and so the gap, were made self-consistent with spin–orbit coupling, with no atom moved.", "Coordinates of k are in the reciprocal axes of the conventional cell."], "caution": "The crystal's structure or ground state is in some doubt; see the notes after the results.", "values": {"r²SCAN_gap_without_the_coupling_eV": 1.92, "r²SCAN_gap_with_the_coupling_eV": 1.92, "valence_top_at": "near k = (0.21, 0, −0.54)", "conduction_bottom_at": "zone-boundary point k = (0.5, 0, 0)", "valence_spin_splitting_meV": 0, "conduction_spin_splitting_meV": 0, "conduction_spin_splitting_coefficient_α_eV_Å": "under 0.05"}, "structure": {"cell": {"a": 9.008, "b": 4.686, "c": 10.003, "beta": 116.41}, "sites": [["C", "2a", 0.0737, 0, 0.2836], ["C", "2a", 0.1101, 0.9271, 0.4289], ["C", "2a", 0.1596, 0.8737, 0.2111], ["C", "2a", 0.2316, 0.7253, 0.5071], ["C", "2a", 0.2817, 0.6679, 0.2909], ["C", "2a", 0.3164, 0.5957, 0.4372], ["H", "2a", 0.0208, 0.6585, 0.7757], ["H", "2a", 0.0427, 0.03, 0.4824], ["H", "2a", 0.0502, 0.1238, 0.0269], ["H", "2a", 0.2049, 0.9112, 0.0277], ["H", "2a", 0.2608, 0.6709, 0.6213], ["H", "2a", 0.4111, 0.4375, 0.4958], ["O", "2a", 0.3157, 0.9185, 0.8849], ["N", "2a", 0.1185, 0.9423, 0.0652], ["N", "2a", 0.4721, 0.2363, 0.7796], ["S", "2a", 0.3322, 0.2005, 0.826], ["S", "2a", 0.3903, 0.4882, 0.207]], "relaxed_in": "r²SCAN+rVV10", "starting_structure": "a measured one from the Crystallography Open Database"}, "ground_state": {"method": "r²SCAN+rVV10", "program": "dft", "energy_above_hull_meV_per_atom": 271, "magnetic_order": "none"}, "notes_on_the_results": {"notes": ["Without the coupling, neither edge is a threefold level that lies clear of the other bands, so no split-off energy is given.", "Spins at the valence edge: the band's two branches lie within 1 meV of each other. The edge lies 0.152 Å⁻¹ from the zone-boundary point k = (0, 0, 0.5), where time reversal makes them meet, and 3.5 meV higher than the band there. That is more than the splitting, so the edge has been moved by something else, and no linear coefficient describes it.", "Spins at the conduction edge: the band's two branches lie within 1 meV of each other. Near the zone-boundary point k = (0.5, 0, 0) they have no splitting that is linear in k, or one with a coefficient under 0.05 eV Å.", "The remaining notes are on the crystal's structure and ground state.", "Its volume ends 6% smaller than in the measured structure from which it began. The calculation leaves out thermal and zero-point expansion.", "In our tests on crystals of molecules, so narrow a gap in r²SCAN+rVV10 was typically 25 to 40% narrower than HSE06's, which may itself be too narrow."]}, "run_times": {"this_property": ["r²SCAN single point (34 atoms, 32 k-points): 19 s on 4 vCPUs (Intel Xeon).", "r²SCAN single point (34 atoms, 112 k-points): 15 s on 16 vCPUs (AMD EPYC).", "r²SCAN single point with band energies, 3 runs (34 atoms, 32 k-points): from 5 s (bands at 10 k-points) to 48 s (bands at 69 k-points) on 16 vCPUs, summing to 64 s.", "r²SCAN+SOC single point with band energies (34 atoms, 32 k-points, with a search for the band edges over many further k-points): 63 s on 16 vCPUs (AMD EPYC).", "Together these used 39 vCPU-minutes."]}}